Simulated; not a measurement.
{"formula": "LiTlS", "space_group": "P4/nmm", "property": "point defect", "of": {"defect": "Pb on Tl's site"}, "method": {"name": "r²SCAN+rVV10 supercell at one k-point, searched from several starting structures in PBEsol, corrected for its size, and set against HSE06's band edges", "program": "VASP 6.6.1, with our DFT code for the band edges and the permittivity, and pydefect 0.10.1 for the correction"}, "notes": ["Charges from +1 to −1 were calculated, in a supercell of 48 atoms whose images lie 11.1 Å apart. There, at one mean-value k-point, away from Γ, VASP relaxed twelve defect structures with PBEsol, and then, with r²SCAN+rVV10, the best at each charge that the defect held. A relaxation stops, often at its first step in the second functional, once it is predicted to gain under 4 meV more in the first or 8 meV in the second, and that gain is counted. One that runs out of steps may have up to 50 meV left. The size correction (after Kumagai and Oba) uses a static permittivity of 12 to 83 by axis.", "Spin–orbit coupling is left out, and could move a level in the 6p shell of Pb by half an eV or more, though hardly one in its 6s shell.", "Only the nearest neighbours are listed, so longer bonds may be left out.", "The remaining notes are on the crystal's structure and ground state.", "The gap in r²SCAN+rVV10 is typically 20 to 30% too narrow, by our tests.", "With spin–orbit coupling a gap in r²SCAN+rVV10 is usually too narrow, so it needn't be nearer the real one than the gap without."], "caution": "Some of these results are doubtful; see the notes after them.", "values": {"host_band_gap_eV": 1.51, "stable_charges": [1, 0], "transition_levels": [{"charges": "+1/0", "above_valence_band_eV": 1.51, "below_conduction_band_eV": 0.0, "kind": "shallow donor"}], "formation_energy_with_fermi_level_at_valence_band_top_eV": {"+1": -0.73, "0": 0.78, "-1": 2.73}, "formation_energy_with_fermi_level_in_mid_gap_eV": 0.02, "growth_for_these_energies": {"favours_the_defect": "most", "chemical_potentials_from_elements_at_0_K_eV": {"Pb": -0.09, "Tl": 0.0}, "in_equilibrium_with": ["the phases into which the crystal would decompose, in its place", "elemental Tl", "solid Tl₂S from the Materials Project", "solid PbS from the Materials Project"]}}, "structure": {"origin_choice": 2, "cell": {"a": 3.919, "c": 8.35}, "sites": [["Li", "2a", 0.75, 0.25, 0], ["Tl", "2c", 0.25, 0.25, 0.3427], ["S", "2c", 0.25, 0.25, 0.8288]], "relaxed_in": "r²SCAN+rVV10", "starting_structure": "a calculated one, made by putting other elements into a structure from the Materials Project or the Crystallography Open Database and relaxing it with the learned potential PET-OMat"}, "ground_state": {"method": "r²SCAN+rVV10", "program": "our DFT code", "energy_above_hull_meV_per_atom": 34, "magnetic_order": "none"}, "notes_on_the_results": {"notes": ["Aligned by the mean electrostatic potential, HSE06's valence-band top lies 0.24 eV below r²SCAN+rVV10's, and its conduction-band bottom 0.06 eV above r²SCAN+rVV10's, whose gap is 1.21 eV with the supercell's settings. These values leave out spin–orbit coupling, which narrows the ground state's gap by 0.15 eV. Unless it is said below, a deep level stays put while those edges move, so its depth changes by that edge's shift.", "The level (+1/0) is shallow: no deeper state of its electron was found by a search that began in PBEsol, and a hydrogen-like model with a calculated band mass of 0.28 free-electron masses binds it by under 0.01 eV. No negative state was found to be stable in the gap (though the crossing (+1/−1) lies only 0.22 eV inside the conduction band).", "At a charge of +1, it has 4 S at 2.90 Å and 4 Li at 3.32 Å, where Tl had 4 S at 3.12 Å and 4 Li at 3.47 Å, and lies 0.3 Å off the site.", "At a charge of −1 it or the atoms near it can rearrange, but the best such structure that was found misses being stable by 0.44 eV where it comes nearest: it has 2 S at 2.77 Å, 2 Tl at 3.29 Å and 1 Li at 3.34 Å, where Tl had 4 S at 3.12 Å and 4 Li at 3.47 Å (of which 3 Li are now 3.84 to 4.34 Å away and 2 S are now 4.06 Å away), and lies 1.1 Å off the site, and one Tl atom has moved 0.9 Å towards the defect's site.", "These energies put the crystal 34 meV per atom above its competing phases of other formulas, so it is taken as level with them, which narrows the chemical potentials' range or fixes them.", "With the Fermi level less than 0.73 eV above the valence-band top its energy is below zero, so it would form until it had pushed the Fermi level back."], "on_the_method": {"known_error": "Twenty donors' levels were 0.15 eV from measured ones on average, but the seven deeper than 0.1 eV were 0.4 off and the worst 1.4; formation energies were 0.5 eV off for Schottky and Frenkel pairs, nearly all in halides, and a like calculation of neutral oxygen vacancies was 0.8 eV off."}}, "run_times": {"this_property": ["Our DFT code, r²SCAN single point, 2 runs (6 atoms): 5 s (64 k-points) and 7 s (294 k-points) on 4 vCPUs (Intel Xeon).", "Our DFT code, r²SCAN single point with band energies, 4 runs (6 atoms): from 5 s (64 k-points, bands at 20 k-points) to 8 s (64 k-points, bands at 64 k-points) on 4 vCPUs (Intel Xeon), summing to 24 s.", "Our DFT code, HSE06 single point with band energies (6 atoms, 128 k-points, bands at 4 k-points): 35 s on 16 vCPUs (Intel Xeon).", "Our DFT code, r²SCAN DFPT Γ-point phonons, permittivity and Born charges with their ground state (6 atoms, 128 k-points, further k-points of its own for the field's response): 31 s on 16 vCPUs (Intel Xeon).", "Our DFT code, r²SCAN DFPT Γ-point phonons with their ground state (6 atoms, 432 k-points): 33 s on 16 vCPUs (Intel Xeon).", "pydefect, finite-size charge corrections, 11 runs: 2 to 4 s each on 4 vCPUs (AMD EPYC), summing to 30 s.", "Its runs, timed or not, include those on the perfect crystal, and any on an element, but not those behind its hull of competing phases."]}}